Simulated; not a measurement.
{"series": "Crystals of Al and V", "what_changes": "the composition, and with it the structure", "about": "These values are gathered from the members' own records, and the series may have further members that aren't given here. A pair of members is compared in the methods that have both. The methods disagree on it if two put it in opposite orders, each by more than any stated margin, and it's otherwise too close to tell if one is within that margin. Signs are counted likewise. A percentage is null where the mean size is within the margin. Agreement between methods doesn't show that they're right.", "quantities": [{"quantity": "the static energy of formation from the elements, in eV an atom", "methods_and_checks": ["Plane-wave PAW DFT, with no Hubbard U or spin–orbit coupling. rev-vdW-DF2 made the structures, and the other functionals are single points on those. Each energy had a search for lower electronic states, and is extrapolated to no smearing. optB88-vdW is close kin to rev-vdW-DF2, so their agreement shows little, and RPBE has no dispersion, which leaves layered and molecular crystals strained or unbound. Against 26 measured enthalpies of formation of silicides and aluminides, the mean absolute error was 0.032 eV an atom (5.9% of the mean size) in rev-vdW-DF2, 0.046 (8.6%) in r²SCAN+rVV10, 0.049 (9.1%) in optB88-vdW and 0.026 (4.8%) in RPBE. In rev-vdW-DF2, 226 differences between them of over 0.1 eV an atom (0.29 on average) were 15% off, and 100% had the right sign. So rev-vdW-DF2 met our pass mark (0.07 eV an atom and 15%, with differences under 50% off and 85% right in sign). Other solids weren't checked."], "members": [{"member": "VAl10 in Fd-3m (227)", "rev-vdW-DF2": -0.099, "r²SCAN+rVV10": -0.095, "optB88-vdW": -0.119, "RPBE": -0.093}, {"member": "V7Al45 in C2/m (12)", "rev-vdW-DF2": -0.157, "r²SCAN+rVV10": -0.164, "optB88-vdW": -0.167, "RPBE": -0.152}, {"member": "V4Al23 in P6_3/mmc (194)", "rev-vdW-DF2": -0.171, "r²SCAN+rVV10": -0.179, "optB88-vdW": -0.181, "RPBE": -0.166}, {"member": "VAl3 in I4/mmm (139)", "rev-vdW-DF2": -0.282, "r²SCAN+rVV10": -0.336, "optB88-vdW": -0.286, "RPBE": -0.284}, {"member": "V3Al in Pm-3n (223)", "rev-vdW-DF2": -0.125, "r²SCAN+rVV10": -0.167, "optB88-vdW": -0.127, "RPBE": -0.138}], "agreement": {"margin": 0.01, "all methods": {"on_each_member's_sign": {"agree": 5, "disagree": 0}, "on_each_pair's_order": {"agree": 8, "disagree": 0, "too_close_to_tell": 2}}, "r²SCAN+rVV10 against rev-vdW-DF2": {"on_each_member's_sign": {"agree": 5, "disagree": 0}, "on_each_pair's_order": {"agree": 9, "disagree": 0, "too_close_to_tell": 1}, "mean_difference": -0.0214, "mean_absolute_difference_as_percent_of_the_mean_size": 13.8, "mean_absolute_difference_in_changes_between_members_as_percent_of_their_mean_size": 36.7}, "optB88-vdW against rev-vdW-DF2": {"on_each_member's_sign": {"agree": 5, "disagree": 0}, "on_each_pair's_order": {"agree": 9, "disagree": 0, "too_close_to_tell": 1}, "mean_difference": -0.0092, "mean_absolute_difference_as_percent_of_the_mean_size": 5.5, "mean_absolute_difference_in_changes_between_members_as_percent_of_their_mean_size": 10.2}, "RPBE against rev-vdW-DF2": {"on_each_member's_sign": {"agree": 5, "disagree": 0}, "on_each_pair's_order": {"agree": 10, "disagree": 0}, "mean_difference": 0.0002, "mean_absolute_difference_as_percent_of_the_mean_size": 3.7, "mean_absolute_difference_in_changes_between_members_as_percent_of_their_mean_size": 10.9}}}]}